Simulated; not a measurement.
{"formula": "Rb2NiPt2O6", "space_group": "C2/m", "property": "refractive index and optical absorption", "method": {"name": "r²SCAN+U by independent particles, moved to HSE06's gap, without excitons, local fields, phonons or spin–orbit coupling", "program": "dft", "known_error": "We have no test on magnets, and in our tests on 54 other crystals with direct gaps over 1.2 eV, it missed the refractive index measured below the gap by 3% on average."}, "notes": ["In a magnet one shift for all transitions is crude, and those within an ion's own shell, which colour many such crystals, are missing. If p, d or f levels of Pt form a band edge, spin–orbit coupling mixes them, which can brighten a weak or forbidden transition, though not one that parity forbids, and can shrink the spread between polarisations.", "The onsets share the error of HSE06's gap. In our tests on 44 magnetic insulators of 3d metals, HSE06 missed the measured gap, mostly an edge of absorption, by 0.7 eV on average, and was usually too wide.", "Coordinates of k are in the reciprocal axes of the conventional cell.", "The remaining notes are on the crystal's structure and ground state.", "In our tests on oxides of divalent Mn or Ni, the gap in r²SCAN with a U was mostly too narrow, by up to 1.8 eV.", "r²SCAN+U can choose the wrong magnetic order, or give one to a crystal that really has none."], "caution": "The crystal's structure or ground state is in some doubt; see the notes after the results.", "values": {"refractive_index_at_long_wavelengths": 2.15, "electronic_permittivity": 4.61, "refractive_index_at_589_nm": 2.23, "refractive_index_at_589_nm_by_polarisation": {"perpendicular to the ab plane": 2.0, "along a": 2.33, "along b": 2.33}, "birefringence_at_long_wavelengths": 0.281, "birefringence_at_589_nm": 0.326, "abbe_number": 19, "onset_of_direct_absorption_at_1_per_μm_eV": 3.6, "onset_above_band_gap_eV": 0.08, "onset_of_direct_absorption_at_10_per_μm_eV": 4.03, "direct_absorption_at_589_nm_per_μm": 0, "efficiency_of_an_ideal_solar_cell_0.5_μm_thick_by_direct_absorption_percent": 0.8}, "structure": {"cell": {"a": 5.425, "b": 9.421, "c": 6.506, "beta": 105.4}, "sites": [["Rb", "4g", 0, 0.1652, 0], ["Ni", "2c", 0, 0, 0.5], ["Pt", "4h", 0, 0.3338, 0.5], ["O", "4i", 0.2915, 0, 0.3421], ["O", "8j", 0.2198, 0.17, 0.6563]], "relaxed_in": "r²SCAN+U (U = 2.4 eV on Ni)", "starting_structure": "a guess, made by putting other elements into another crystal's structure, and relaxing or resizing it with learned potentials"}, "ground_state": {"method": "r²SCAN+U", "program": "dft", "energy_above_hull_meV_per_atom": 0, "magnetic_order": "ferromagnetic", "kind_of_order_is_decided_in_this_method": false}, "notes_on_the_results": {"notes": ["Every transition is moved up by 1.24 eV, which makes the least direct gap 3.54 eV, as in HSE06. The band gap in HSE06 is 3.52 eV, and without phonons nothing is absorbed between the two.", "The transition across r²SCAN+U's least direct gap, at a point near k = (0.63, 0.03, −0.42), is weak: its Kane energy 2|p|²/m is 0.05 eV, as a mean over polarisations. The first transition at that point whose mean Kane energy is 1 eV or more lies 1.89 eV higher.", "Some polarisation reaches 1 per μm at 3.57 eV, and at 3.78 eV all of them do, a spread of 0.20 eV. The first polarisation lies along b and the last at 26° from c, 90° apart. In between, the strongest absorption falls back to 1.8 per μm, at 3.72 eV.", "Up to 11 eV, the mean ε₂, smoothed by 0.1 eV, has 5 peaks, of which the lowest in energy and the most prominent are 3.1 at 4.3 eV, 7.0 at 6.1 eV, 6.6 at 7.0 eV and 4.2 at 8.2 eV.", "The remaining notes are on the crystal's structure and ground state.", "The magnetic order is undecided, since the lowest states are too close to rank with confidence.", "The gap depends on the order: in r²SCAN+U and on the same k-points, another state, with opposed spins and no net moment, has a gap that is 0.05 eV wider."]}, "run_times": {"this_property": ["HSE06 single point with band energies (11 atoms, 48 k-points, bands at 8 k-points, spin-polarised): 21 s on 16 vCPUs (Intel Xeon).", "r²SCAN+U single point with independent-particle optics (11 atoms, 240 k-points, 120-point k-mesh for the optics, 105 bands, k·p interpolation between the k-points, spin-polarised): 69 s on 16 vCPUs (Intel Xeon).", "r²SCAN+U single point with independent-particle optics (11 atoms, 240 k-points, 1 k-point for the optics, 32 empty bands, spin-polarised): 37 s on 16 vCPUs (Intel Xeon).", "Together these used 34 vCPU-minutes."]}}